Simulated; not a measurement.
{"formula": "Ta4Co4Si7", "space_group": "I4/mmm", "property": "magnetic moments under pressure", "method": {"name": "r²SCAN, from cells of slightly less and more volume with the shape and atoms relaxed, at 0 K", "program": "dft", "known_error": "In our tests of r²SCAN on three strongly magnetic metals, the net moment's fall with pressure was within 12% of the measured one in two of them, but three times too small in YFe₂, and in 29 crystals whose d ln m/d ln V was 1 or more, another meta-GGA found no magnetic order in half, and typically differed by a factor of two in the rest."}, "notes": ["The values leave out spin–orbit coupling."], "caution": "The crystal's structure or ground state is in some doubt; see the notes after the results.", "structure": {"cell": {"a": 12.452, "c": 4.933}, "sites": [["Ta", "8h", 0.3663, 0.3663, 0], ["Ta", "8i", 0.1905, 0, 0], ["Co", "16k", 0.1489, 0.6489, 0.25], ["Si", "4e", 0, 0, 0.2509], ["Si", "8h", 0.2092, 0.2092, 0], ["Si", "8i", 0.4055, 0, 0], ["Si", "8j", 0.2007, 0.5, 0]], "relaxed_in": "r²SCAN", "starting_structure": "a calculated one from the Materials Project"}, "values": {"log_moment_slope_with_log_volume": 14.9, "hydrostatic_bulk_modulus_GPa": 235}, "ground_state": {"method": "r²SCAN", "program": "dft", "energy_above_hull_meV_per_atom": 0, "magnetic_order": "antiferromagnetic", "kind_of_order_is_decided_in_this_method": false}, "notes_on_the_results": {"notes": ["With 2% less and more volume (steps of 0.02 in ln V), and the shape and atoms relaxed, in the same magnetic order, the pressure changes by +4.91 and −4.50 GPa, which is a bulk modulus of 235 GPa. Each 1% of volume changes a by 0.32% and c by 0.36%.", "The integral of the spin density's size, which is 0.07 μB per atom, changes by −33.88% when squeezed and by +25.53% when stretched, so d ln m/d ln V is 14.85.", "The remaining notes are on the crystal's structure and ground state.", "The magnetic order is undecided, since the lowest states are too close to rank with confidence. DFT often gives a metal weak moments that the real one lacks, so this one's may not be real."]}, "run_times": {"this_property": ["r²SCAN relaxation in a fixed cell, 5 runs (30 atoms, 320 k-points, spin-polarised): from 1.9 min (2 steps) to 3.5 min (4 steps) on 16 vCPUs (AMD EPYC), summing to 13 min."]}}